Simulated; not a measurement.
{"formula": "YCu", "space_group": "Pnma", "property": "surface energy and work function", "of": {"face": "(0 0 1)", "termination": "YCu, with YCu at 1.31 Å beneath it as cut"}, "method": {"name": "r²SCAN on a slab", "program": "dft", "known_error": "In our r²SCAN tests, work functions were 0.2 eV too low on average and up to 0.7 (37 faces of 16 crystals), and five elements' mean surface energies within 21% of measurement; compounds' are untested."}, "notes": ["The surface stress is rough: in our test on one face of a metal, it went from 0.8 to 1.9 N/m with the mesh and the thickness.", "The cut breaks 18.6 Y–Cu (2.83 to 2.93 Å), 12.4 Y–Y (3.62 Å) and 6.2 Cu–Cu (2.63 Å) bonds per nm², for the two new faces together.", "The slab is bare and stoichiometric. A learned potential (PET-OMat) chose its cut and starting positions, from which r²SCAN relaxed it. A reconstruction may have been missed, and no other thickness was tried."], "structure": {"cell": {"a": 7.193, "b": 4.476, "c": 5.338}, "sites": [["Y", "4c", 0.1815, 0.25, 0.133], ["Cu", "4c", 0.031, 0.25, 0.6223]], "relaxed_in": "r²SCAN", "starting_structure": "a calculated one from the Open Quantum Materials Database", "slab": {"atoms": 24, "thickness_A": 16.0, "surface_cell": {"a": 4.48, "b": 7.19, "gamma": 90.0}}}, "values": {"surface_energy_J_per_m2": 1.25, "work_function_eV": 3.14, "tensile_surface_stress_averaged_over_directions_N_per_m": 1.3, "outer_atoms_move_out_from_slab_middle_A": {"Y": -0.09, "Cu": -0.21}}, "ground_state": {"method": "r²SCAN", "program": "dft", "energy_above_hull_meV_per_atom": 0, "magnetic_order": "none"}, "notes_on_the_results": {"notes": ["Another cut of this face gives 1.3 J/m²."]}, "run_times": {"this_property": ["The learned potential PET-OMat, first guess at the structure, which DFT may not use (8 atoms): 9 s on 4 vCPUs (AMD EPYC).", "The learned potential PET-OMat, screening and relaxations of candidate slabs, 3 runs (at most 112 atoms): from 33 s (1 face) to 2.7 min (14 faces) on 16 vCPUs, summing to 3.8 min.", "r²SCAN relaxation in a fixed cell, 4 runs (cell with vacuum): from 43 s (16 atoms, 63 k-points, 5 steps) to 69 s (40 atoms, 27 k-points, 5 steps) on 16 vCPUs (AMD EPYC), summing to 3.7 min.", "r²SCAN single point, 7 runs: from 15 s (8 atoms, 1,430 k-points) to 3.1 min (40 atoms, 52 k-points, cell with vacuum) on 16 vCPUs, summing to 6.9 min.", "Together these used 3.9 vCPU-hours.", "These runs were for 4 cuts of its faces together."]}}